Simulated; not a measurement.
{"film": "amorphous InGaZnO₄ of low density (5.24 g/cm³)", "defect": "one H in an oxygen vacancy", "method": "Plane-wave PAW DFT in VASP 6.6.1, with the potentials In_d, Ga_d_GW, Zn, O and H, at 450 eV, in a periodic amorphous cell of about 72 metal atoms, made self-consistent at the one k-point (¼, ¼, ¼). Each run begins with a rough one in PBEsol, which in a charged cell gives a BRMIX warning, as it starts from neutral atoms. Every run is a single point at a structure that r²SCAN relaxed in our DFT code, in a cell that a learned potential had quenched. A defect's structure is a minimum from a search about one site. It needn't be the lowest there, nor its charge the stable one. The cell has one defect for about 100 O, and a uniform background cancels any charge. Its O are matched to the perfect film's by the least movement, which also names any vacant site, and a distance from the defect is from the nearest of that site and its H. r²SCAN and LAK are meta-GGAs, and HSE06 is a screened hybrid. A shift is a core electron's binding energy, as XPS sees it, less its element's mean in the perfect cell. An initial-state shift has no hole, and is that of the depth of r²SCAN's 1s level, for the metals too. A shift with the hole comes from the cost in total energy of taking an electron from one atom's O 1s, In 3d, Ga 2p or Zn 2p shell and out of the cell, while the valence electrons relax, without spin, and the atoms and the other core electrons are held. That cost less the 1s level's depth is set against its mean over eight O, or two atoms of that metal, drawn at random from the perfect cell, and the difference is added to the initial-state shift. A defect's cell is aligned with the perfect one on the levels of the half of the atoms that lie furthest from the defect. The atoms described are any hydroxyl's O, the nearest metal to any H on metal and, where electrons are trapped, the nearby metal or pair of metals whose spheres gain most s electrons in r²SCAN. Beside an H, those must also match the metals that hold the electrons in our DFT code. If that leaves no O or no metal, the most changed one is added, which is that within 4 Å whose 1s level the defect moves most, up or down. In, Ga and Zn count as bonded to O within 2.65, 2.35 and 2.5 Å, and to H within 2.45, 2.2 and 2.25, and H to O within 1.3.", "film's_making": "The film is modelled by 8 cubic, periodic and stoichiometric cells of 168 atoms, with no surface and no hydrogen of their own. A learned potential cooled each from a melt, at 10 K/ps from 1,900 to 700 K, in a swollen box that it then released, which left it less dense, with wider voids. r²SCAN relaxed the cells to zero pressure, though a cube keeps a shear stress of about 1 GPa, and aged them: it put a vacancy (neutral, and +2) or a proton at each O, or a hydride beside each metal atom, relaxed, undid that and relaxed again, and kept any form that was over 0.04 eV lower with no O–O or metal–metal bond. A wider search can still find lower ones. A sputtered or ALD film isn't made so, and its structure may differ.", "known_errors": "An initial-state shift can have the wrong sign beside a defect: in our first 450 or so defects, r²SCAN's hole added 0.4 to 1.0 eV at a hydroxyl, and took 0.3 to 1.0 eV from a metal with trapped electrons, 0.2 ± 0.1 from a hydride's metal and 0.1 ± 0.2 from an O beside a vacancy. Beside a charged defect that was alone, with no free carriers, the shifts would be roughly 0.2 eV higher for each positive charge and lower for each negative one, which can be 100% of them, and that isn't added. The few drawn atoms leave the zero of the shifts with a hole unsure by about 0.04 eV, or 8% of a shift of 0.5 eV. In five defects' cells, a cutoff of 600 eV or four k-points moved r²SCAN's shifts by at most 0.01 eV, or 2% of their mean size. Between gases, such shifts were within about 5% of those of PySCF with all electrons, though each metal had only two or three gases. No larger cell was tried, and no second code has repeated a film.", "lab_check": "Against hydroxyls' measured O 1s shifts in eight crystalline hydroxides and oxyhydroxides, r²SCAN's were 14% (0.16 eV) off on average, mostly too small, which passes our bar of 25%. LAK's and HSE06's were 12% off. In amorphous InGaZnO₄, ZnGa₂O₄ and ZnAl₂O₄, seven separations of O 1s from a metal's line, less the same in that metal's own oxide, were 92% (0.23 eV) off in r²SCAN, which misses that bar, though the sources themselves scatter by 0.1 to 0.3 eV. The shifts of metal–metal bonds in GaSe and InSe had the right sign and were 33% too small, but are too few for a test. No shift at a vacancy or a hydride was checked.", "series": "XPS shifts: single H atoms in oxygen vacancies in amorphous InGaZnO₄ of low density (5.24 g/cm³)", "cell": {"name": "cell 3, site 156", "atoms_with_no_defect": "In24 Ga24 Zn24 O96", "side_Å": 13.47, "film's_density_g/cm³": 5.24}, "charge": "+1", "hydrogen_is": "H on metal", "metals_about_the_vacant_site_in_the_perfect_film": "Ga2Zn", "atoms_within_4_Å_of_the_defect_or_described_below,_by_their_numbers_in_this_cell,_xyz_in_Å": "the vacant site: -0.21 0.39 -0.23; H 167: 0.00 0.00 0.00; Ga 31: 0.66 -0.61 -1.36; Zn 61: 0.15 0.82 1.52; O 73: -0.27 -0.01 -2.80; O 103: -1.80 1.36 1.63; O 152: 1.94 1.55 0.95; O 127: 0.37 -2.46 -1.11; Ga 27: -2.84 1.21 0.08; O 120: -2.12 2.20 -1.31; O 76: -3.02 -0.54 -0.52; O 92: 2.48 -0.23 -1.63; O 150: 0.17 -2.21 2.09; Ga 45: 0.65 -3.23 0.57; Zn 60: -1.19 1.71 -3.15; O 77: 0.97 0.45 3.25; O 160: 0.34 3.98 0.31; Ga 40: 1.99 3.30 0.37; In 9: 3.67 0.94 -0.39; In 18: -1.12 4.12 -1.17; Zn 64: 2.87 0.80 2.61", "about_this_form": ["This form is a minimum in r²SCAN, but not in HSE06. Relaxing it in HSE06 in our DFT code led to another structure, with a move of 0.6 Å and a formation energy about 0.1 eV lower. All values here, HSE06's included, are at r²SCAN's structure.", "The film doesn't go back once this defect is undone, so its changes include a lasting rearrangement."], "atoms": [{"line": "O 1s of atom 103", "is": "the most changed O within 4 Å", "neighbours_(and_how_many_O_each_metal_has)": "Ga at 1.87 Å (4 O), Zn at 2.02 Å (3 O), In at 2.06 Å (4 O)", "from_the_defect_Å": 2.64, "in_the_perfect_film": "Ga at 1.88 Å (4 O), In at 1.99 Å (4 O), Zn at 2.01 Å (4 O)", "moved_from_there_Å": 0.22, "initial-state_shift_in_r²SCAN_eV": 1.2, "of_which_the_change_from_the_perfect_film_eV": 0.57, "shift_with_the_hole_eV": {"r²SCAN": 1.01, "LAK": 1.03, "HSE06": 1.09}}, {"line": "Ga 2p of atom 31", "is": "the nearest metal to an H on metal", "neighbours": "O at 1.82, 1.88 and 1.89 Å; H at 1.63 Å; nearest metal Zn at 3.16 Å", "from_the_defect_Å": 1.63, "in_the_perfect_film": "O at 1.80, 1.83, 1.87 and 1.87 Å; nearest metal Zn at 2.84 Å", "moved_from_there_Å": 0.19, "initial-state_shift_in_r²SCAN_eV": 0.38, "of_which_the_change_from_the_perfect_film_eV": 0.52, "shift_with_the_hole_eV": {"r²SCAN": 0.19, "LAK": 0.18, "HSE06": 0.2}}], "other_atoms_within_4_Å": {"columns": "the atom (and its neighbours), its distance from the defect in Å, its initial-state shift in r²SCAN, and the change in that from the perfect film, in eV", "rows": ["Zn 61 (3 O and 1 H, was 4 O) 1.73 1.06 0.86", "O 73 (InGaZn, was In2GaZn) 2.59 -0.15 0.07", "O 152 (InGaZn2) 2.66 0.10 0.12", "O 127 (InGa2) 2.72 0.44 0.41", "Ga 27 (4 O) 2.77 0.60 0.47", "O 120 (In2GaZn, was In2Ga) 2.85 0.31 0.48", "O 76 (InGa2) 2.97 0.66 0.36", "O 92 (InGaZn) 2.97 0.28 0.28", "O 150 (InGa2) 3.05 0.24 0.07", "Ga 45 (4 O) 3.34 0.31 0.30", "Zn 60 (4 O) 3.34 -0.11 -0.15", "O 77 (InZn3) 3.42 0.40 0.07", "O 160 (In2Ga) 3.67 0.29 -0.01", "Ga 40 (4 O) 3.70 -0.01 0.06", "In 9 (5 O) 3.81 0.46 0.26", "In 18 (5 O) 3.95 -0.14 -0.02", "Zn 64 (4 O) 3.96 0.17 0.05"]}, "initial-state_shifts_in_r²SCAN_of_the_cell's_95_O": {"mean_change_from_the_perfect_film_of_the_10_within_4_Å_eV": 0.24, "greatest_eV": {"here": 1.2, "at_the_same_sites_in_the_perfect_film": 1.15}, "number_over_+0.8_eV": {"here": 6, "at_the_same_sites_in_the_perfect_film": 4}}, "rough_addition_to_the_shifts_beside_the_defect_if_it_were_alone,_with_no_background_or_free_carriers,_as_a_point_charge_in_the_film's_calculated_static_permittivity_eV": 0.25, "mean_seconds_for_one_hole_on_16_vCPUs,_with_the_last_two_starting_from_r²SCAN's_orbitals": {"the start in PBEsol": 239, "r²SCAN": 336, "LAK": 424, "HSE06": 1911}, "run_times": ["r²SCAN ground state, with core levels and field gradients, in VASP, 2 runs (168 atoms): 871 to 925 s each on 16 vCPUs (AMD EPYC, Intel Xeon).", "single points with a core hole in r²SCAN, then LAK, then HSE06, in VASP, 2 runs (168 atoms): 2,904 to 2,919 s each on 16 vCPUs (Intel Xeon).", "LAK ground state, with core levels and field gradients, in VASP (168 atoms): 1,172 s on 16 vCPUs (AMD EPYC).", "HSE06 ground state, with core levels and field gradients, in VASP (168 atoms): 4,340 s on 16 vCPUs (AMD EPYC)."]}